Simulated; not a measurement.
{"series": "added HX (0.7 per nm², or 1/12 for each (1×1) cell of the unreconstructed face), on bare Si(111), with adatoms and rest atoms (2×2)", "what_changes": "the halogen X", "about": "These values are gathered from the members' own records, and the series may have further members that aren't given here. A pair of members is compared in the methods that have both. The methods disagree on it if two put it in opposite orders, each by more than any stated margin, and it's otherwise too close to tell if one is within that margin. Signs are counted likewise. A percentage is null where the mean size is within the margin. Agreement between methods doesn't show that they're right.", "quantities": [{"quantity": "the mean energy of HX(g) → HX(surface, split or whole), in eV", "methods_and_checks": ["r²SCAN+rVV10, on the lowest structures that a search on learned potentials and DFT's relaxations found. A mean or a change counts from the starting surface. RPBE, rev-vdW-DF2 and HSE06 are single points on the r²SCAN+rVV10 structures and lattice, and of those only rev-vdW-DF2 has dispersion. The cell keeps the untreated lattice, so a modified layer can be strained. Energies have no zero-point, thermal or spin–orbit terms, and none is a barrier. Against measurements, r²SCAN+rVV10 overbound atoms on metals by a mean 12% of their bonds (28% for halogens), where RPBE erred by 5%, and its shifts of levels were off by 38%. Both missed our marks. No binding energy was checked on a semiconductor."], "members": [{"member": "F", "note": "Back bonds broken in the cell: 6. Added atoms that lie beneath a neighbour: 0. Atoms other than H, N, O, S and halogens that lie over 1.2 Å from the starting places that they best match: 2 Si (up to 3.8 Å). Still whole: 0 of the 1 HF. New bonds among the surface's own atoms: 6 Si–Si.", "r²SCAN+rVV10": -3.22, "RPBE": -2.63, "rev-vdW-DF2": -2.82, "HSE06": -3.13}, {"member": "Cl", "note": "Back bonds broken in the cell: 6. Added atoms that lie beneath a neighbour: 0. Atoms other than H, N, O, S and halogens that lie over 1.2 Å from the starting places that they best match: 2 Si (up to 3.8 Å). Still whole: 0 of the 1 HCl. New bonds among the surface's own atoms: 6 Si–Si.", "r²SCAN+rVV10": -3.07, "RPBE": -2.43, "rev-vdW-DF2": -2.72, "HSE06": -2.97}, {"member": "Br", "note": "Back bonds broken in the cell: 6. Added atoms that lie beneath a neighbour: 0. Atoms other than H, N, O, S and halogens that lie over 1.2 Å from the starting places that they best match: 2 Si (up to 3.8 Å). Still whole: 0 of the 1 HBr. New bonds among the surface's own atoms: 6 Si–Si.", "r²SCAN+rVV10": -3.16, "RPBE": -2.48, "rev-vdW-DF2": -2.8, "HSE06": -3.04}], "agreement": {"margin": 0.03, "all methods": {"on_each_member's_sign": {"agree": 3, "disagree": 0}, "on_each_pair's_order": {"agree": 2, "disagree": 0, "too_close_to_tell": 1}}, "RPBE against r²SCAN+rVV10": {"on_each_member's_sign": {"agree": 3, "disagree": 0}, "on_each_pair's_order": {"agree": 3, "disagree": 0}, "mean_difference": 0.637, "mean_absolute_difference_as_percent_of_the_mean_size": 20.2, "mean_absolute_difference_in_changes_between_members_as_percent_of_their_mean_size": 60.0}, "rev-vdW-DF2 against r²SCAN+rVV10": {"on_each_member's_sign": {"agree": 3, "disagree": 0}, "on_each_pair's_order": {"agree": 2, "disagree": 0, "too_close_to_tell": 1}, "mean_difference": 0.37, "mean_absolute_difference_as_percent_of_the_mean_size": 11.7, "mean_absolute_difference_in_changes_between_members_as_percent_of_their_mean_size": 33.3}, "HSE06 against r²SCAN+rVV10": {"on_each_member's_sign": {"agree": 3, "disagree": 0}, "on_each_pair's_order": {"agree": 3, "disagree": 0}, "mean_difference": 0.103, "mean_absolute_difference_as_percent_of_the_mean_size": 3.3, "mean_absolute_difference_in_changes_between_members_as_percent_of_their_mean_size": 20.0}}}, {"quantity": "the rise of the vacuum level over the slab's inside, in eV", "methods_and_checks": ["r²SCAN+rVV10, on the lowest structures that a search on learned potentials and DFT's relaxations found. A mean or a change counts from the starting surface. RPBE, rev-vdW-DF2 and HSE06 are single points on the r²SCAN+rVV10 structures and lattice, and of those only rev-vdW-DF2 has dispersion. The cell keeps the untreated lattice, so a modified layer can be strained. Energies have no zero-point, thermal or spin–orbit terms, and none is a barrier. Against measurements, r²SCAN+rVV10 overbound atoms on metals by a mean 12% of their bonds (28% for halogens), where RPBE erred by 5%, and its shifts of levels were off by 38%. Both missed our marks. No binding energy was checked on a semiconductor. A rebuilt layer's shift of levels depends on the structure that its search ended in, which all the methods share. In 76 such layers a second search moved it by a mean 22% (0.24 eV) in r²SCAN+rVV10, and by up to 2 eV, with a change of sign. It moved 78 plain overlayers' shifts by a mean 4%, and seven of those by 0.05 to 0.5 eV."], "members": [{"member": "F", "r²SCAN+rVV10": 0.05, "RPBE": 0.07, "rev-vdW-DF2": 0.07, "HSE06": 0.09}, {"member": "Cl", "r²SCAN+rVV10": 0.05, "RPBE": 0.07, "rev-vdW-DF2": 0.07, "HSE06": 0.09}, {"member": "Br", "r²SCAN+rVV10": 0.05, "RPBE": 0.06, "rev-vdW-DF2": 0.06, "HSE06": 0.08}], "agreement": {"margin": 0.03, "all methods": {"on_each_member's_sign": {"agree": 3, "disagree": 0}, "on_each_pair's_order": {"agree": 0, "disagree": 0, "too_close_to_tell": 3}}, "RPBE against r²SCAN+rVV10": {"on_each_member's_sign": {"agree": 3, "disagree": 0}, "on_each_pair's_order": {"agree": 0, "disagree": 0, "too_close_to_tell": 3}, "mean_difference": 0.0167, "mean_absolute_difference_as_percent_of_the_mean_size": 33.3, "mean_absolute_difference_in_changes_between_members_as_percent_of_their_mean_size": null}, "rev-vdW-DF2 against r²SCAN+rVV10": {"on_each_member's_sign": {"agree": 3, "disagree": 0}, "on_each_pair's_order": {"agree": 0, "disagree": 0, "too_close_to_tell": 3}, "mean_difference": 0.0167, "mean_absolute_difference_as_percent_of_the_mean_size": 33.3, "mean_absolute_difference_in_changes_between_members_as_percent_of_their_mean_size": null}, "HSE06 against r²SCAN+rVV10": {"on_each_member's_sign": {"agree": 3, "disagree": 0}, "on_each_pair's_order": {"agree": 0, "disagree": 0, "too_close_to_tell": 3}, "mean_difference": 0.0367, "mean_absolute_difference_as_percent_of_the_mean_size": 73.3, "mean_absolute_difference_in_changes_between_members_as_percent_of_their_mean_size": null}}}, {"quantity": "the energy to take off SiX(g), in eV", "methods_and_checks": ["r²SCAN+rVV10. Each value is one local removal from the lowest structure that a search found, with ligands from within 5 Å. What stays behind was only relaxed, so a value is an upper bound, and can jump by several eV between members with the atom that was within reach and how well its hole heals. All the methods share those structures, so their agreement doesn't make such a jump a trend in etching. None has been checked against a measurement. RPBE, rev-vdW-DF2 and HSE06 are single points on the r²SCAN+rVV10 structures and lattice, and of those only rev-vdW-DF2 has dispersion. The cell keeps the untreated lattice, so a modified layer can be strained. Energies have no zero-point, thermal or spin–orbit terms, and none is a barrier."], "members": [{"member": "F", "note": "Bonds cut: 4 Si–Si and 1 Si–F. It had none of its 1 ligand, and took 1 from other atoms. With the rest in its lowest known form it would be 4.71 eV in r²SCAN+rVV10.", "r²SCAN+rVV10": 4.85, "RPBE": 4.44, "rev-vdW-DF2": 4.82, "HSE06": 4.7}, {"member": "Cl", "note": "Bonds cut: 4 Si–Si and 1 Si–Cl. It had none of its 1 ligand, and took 1 from other atoms.", "r²SCAN+rVV10": 4.85, "RPBE": 4.45, "rev-vdW-DF2": 5.02, "HSE06": 4.6}, {"member": "Br", "note": "Bonds cut: 4 Si–Si and 1 Si–Br. It had none of its 1 ligand, and took 1 from other atoms.", "r²SCAN+rVV10": 4.89, "RPBE": 4.44, "rev-vdW-DF2": 5.06, "HSE06": 4.62}], "agreement": {"margin": 0.03, "all methods": {"on_each_member's_sign": {"agree": 3, "disagree": 0}, "on_each_pair's_order": {"agree": 0, "disagree": 2, "too_close_to_tell": 1}}, "RPBE against r²SCAN+rVV10": {"on_each_member's_sign": {"agree": 3, "disagree": 0}, "on_each_pair's_order": {"agree": 0, "disagree": 0, "too_close_to_tell": 3}, "mean_difference": -0.42, "mean_absolute_difference_as_percent_of_the_mean_size": 8.6, "mean_absolute_difference_in_changes_between_members_as_percent_of_their_mean_size": null}, "rev-vdW-DF2 against r²SCAN+rVV10": {"on_each_member's_sign": {"agree": 3, "disagree": 0}, "on_each_pair's_order": {"agree": 2, "disagree": 0, "too_close_to_tell": 1}, "mean_difference": 0.103, "mean_absolute_difference_as_percent_of_the_mean_size": 2.5, "mean_absolute_difference_in_changes_between_members_as_percent_of_their_mean_size": null}, "HSE06 against r²SCAN+rVV10": {"on_each_member's_sign": {"agree": 3, "disagree": 0}, "on_each_pair's_order": {"agree": 0, "disagree": 1, "too_close_to_tell": 2}, "mean_difference": -0.223, "mean_absolute_difference_as_percent_of_the_mean_size": 4.6, "mean_absolute_difference_in_changes_between_members_as_percent_of_their_mean_size": null}}}]}